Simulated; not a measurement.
{"material": "amorphous W₆₁Ni₃₉", "nominal_atomic_percent": {"Ni": 39.0, "W": 61.0}, "how_its_cells_were_made": "The learned potential PET-MAD-S 1.6 cooled 6 melts of about 100 atoms (starting temperature 2500 to 2700 K) at 20 to 21 K/ps, with its pressure corrected to DFT's, to 45% of their starting temperature, and then to 300 K in a few ps. VASP, in r²SCAN at one k-point, without spin, then relaxed each glass's atoms and volume at 0 K. So fast a quench leaves more disorder than a real glass has, and the composition may really crystallise or unmix.", "cell": "Number 5 of 6. One cell's values scatter about the glass's.", "atoms_in_the_cell": {"Ni": 39, "W": 61}, "structure": {"method": "A learned potential's quench, relaxed in r²SCAN by VASP.", "cubic_cell_side_angstrom": 11.177, "positions_angstrom": {"Ni": [[6.91, 10.29, 9.91], [2.92, 5.96, 5.21], [8.73, 2.43, 4.28], [8.27, 3.6, 7.32], [5.14, 0.51, 8.89], [0.08, 10.25, 9.64], [3.68, 4.83, 9.82], [0.83, 4.92, 1.85], [6.78, 4.0, 5.68], [6.11, 9.13, 1.12], [10.56, 2.72, 0.46], [5.16, 9.7, 4.87], [8.97, 6.58, 3.11], [4.91, 7.31, 4.27], [4.59, 0.88, 5.09], [0.98, 2.04, 8.33], [8.67, 9.55, 5.94], [7.06, 6.14, 4.51], [9.01, 6.88, 9.41], [0.15, 0.01, 7.41], [3.03, 10.66, 4.14], [0.22, 5.04, 5.66], [1.24, 2.53, 1.96], [6.56, 1.02, 0.14], [5.81, 1.83, 6.81], [7.46, 8.54, 8.24], [8.12, 1.39, 6.44], [3.4, 5.26, 7.43], [7.51, 1.71, 2.28], [5.33, 5.78, 6.11], [6.64, 8.05, 6.01], [1.8, 3.6, 6.31], [4.11, 8.9, 2.46], [3.21, 1.56, 0.78], [2.87, 7.15, 8.99], [2.61, 10.74, 1.73], [8.47, 8.24, 1.45], [2.18, 4.31, 3.76], [7.28, 4.39, 2.67]], "W": [[0.42, 9.37, 5.52], [2.78, 8.42, 4.88], [1.29, 4.8, 8.57], [3.27, 2.08, 3.36], [6.47, 10.5, 7.05], [8.92, 10.97, 8.18], [8.42, 5.91, 0.74], [10.5, 5.0, 10.63], [0.87, 0.26, 3.36], [9.1, 9.14, 10.33], [7.93, 10.6, 1.57], [2.19, 9.05, 10.88], [10.48, 2.69, 6.61], [10.09, 5.36, 7.77], [7.75, 4.72, 9.5], [9.07, 4.72, 4.92], [4.22, 7.86, 6.84], [6.15, 2.44, 4.13], [9.63, 7.23, 5.48], [3.4, 2.37, 7.98], [7.32, 1.78, 8.96], [9.86, 1.14, 2.38], [7.16, 8.71, 3.65], [10.85, 7.2, 1.34], [0.49, 6.64, 3.89], [4.16, 7.24, 0.17], [1.68, 3.08, 10.5], [9.19, 0.65, 10.77], [5.35, 6.45, 8.78], [9.78, 9.23, 3.52], [1.84, 1.14, 5.84], [0.24, 2.84, 4.22], [8.04, 3.15, 0.32], [2.61, 0.29, 9.41], [3.2, 4.16, 1.29], [5.42, 2.73, 1.61], [2.94, 6.6, 2.56], [4.1, 3.47, 5.64], [10.09, 0.44, 5.14], [4.66, 9.14, 9.14], [5.68, 3.97, 8.05], [3.8, 10.71, 6.93], [9.78, 4.16, 2.35], [9.93, 2.77, 9.19], [5.75, 5.02, 0.23], [1.22, 6.97, 6.86], [0.82, 0.76, 0.18], [4.82, 4.82, 3.55], [10.85, 9.8, 1.04], [6.21, 6.8, 2.1], [0.35, 7.47, 9.58], [1.46, 8.88, 2.75], [4.5, 10.62, 0.05], [5.19, 0.16, 2.64], [1.84, 9.28, 7.96], [7.44, 0.03, 4.33], [6.85, 7.62, 10.52], [10.12, 8.59, 7.74], [1.84, 6.03, 11.08], [4.7, 2.58, 10.26], [7.67, 6.2, 7.2]]}}, "density": {"method": "The volume that VASP's r²SCAN gave after the learned potential's quench.", "known_error": "Against 31 measured amorphous metals it was 3% high on average, and its root-mean-square error in a change was 9%.", "g_per_cm3": 16.1}, "resistivity": {"method": "Calculated by the Kubo–Greenwood formula, in r²SCAN without spin, by our plane-wave PAW DFT code, at 500 eV on a shifted 3×3×3 mesh. The formula's delta function is broadened to a half-width of 0.1 eV at 1/e of its height. The conductivity is averaged over the axes. The structure is VASP's relaxed one, with no thermal motion, so the temperature enters only by the Fermi function. Spin–orbit coupling, localisation beyond the cell, and a real sample's impurities, voids and surfaces are left out.", "known_error": "It narrowly missed our bar on 93 measured amorphous metals with under 40% of Mn, Fe and Co. It was about 10% low on average, and the root-mean-square error of the logarithm was 26% (32% among films), against 53% for one constant. By a split made afterwards, the 71 that are based on transition metals give 21% against 28%, with 83% of clearly different pairs in the right order, where our bar is 85%. All ten that measure over 300 µΩ cm came out at 0.4 to 0.7 of that. Only one of the 93 held nitrogen, and none was a boride or phosphide of an early transition metal.", "cautions": ["Some of these results are doubtful; see the notes after them."], "at_300_k_microohm_cm": 134.0, "at_other_broadenings_microohm_cm": {"0.05 eV": 127.0, "0.2 eV": 133.0, "0.4 eV": 129.0}, "notes_on_the_results": {"cautions": ["In this cell, Bragg reflections are stronger than in most of our glasses, and such partial order can lower the resistivity.", "In this cell, the program found no broadening at which the conductivity is level at 300 K.", "Among the checked alloys that were calculated at 100 to 200 µΩ cm, one constant did as well as this method (22%), so a small difference from another such alloy may not be real."]}}, "density_of_states": {"method": "Our sums over the same levels, in r²SCAN without spin, by our plane-wave PAW DFT code, each broadened by exp(−x²/s²) with s = 0.15 eV, and counting both spins.", "known_error": "It wasn't checked against measurements. A measured Sommerfeld coefficient is larger than the bare one, by the electrons' coupling to vibrations and spins.", "at_the_fermi_level_per_ev_and_atom": 0.82}, "run_times": ["r²SCAN ground state and Kubo–Greenwood sums in our DFT code (100 atoms): 297 s on 16 vCPUs (AMD EPYC)."]}